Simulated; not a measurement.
{"formula": "Ti7NbN8", "space_group": "Fm-3m", "property": "barrier to an atom's migration", "of": {"atom": "N", "mechanism": "vacancy", "path": "the easiest"}, "method": {"name": "r²SCAN in a supercell, on paths from nudged elastic bands in the learned potential PET-MAD", "program": "The DFT code, with UPET 0.3.1 and ASE 3.30 for the paths"}, "notes": ["The barrier is the least energy, above the lowest form of one isolated vacancy, at which the hops that were found join into an endless path. The energy to make the vacancy, its binding to other defects, and zero-point motion are left out.", "The supercell has 64 atoms and repeats every 8.5 Å, with the crystal's lattice held. The vacancy is neutral, since the crystal is a metal.", "The potential's own values and the size corrections come from structures that the learned potential PET-MAD relaxed and DFT didn't. The potential was trained on r²SCAN.", "Each energy has its own size correction, for the strain between the defect and its periodic copies, which the potential finds in a cell of 256 atoms.", "An element's sites are numbered in the order in which the structure lists them.", "Fixed settings of the search for hops, unless a run says otherwise: BFGS relaxes the defect's forms to 0.015 eV/Å or for 150 steps, whichever comes first. A band starts with 5 to 9 images between its ends, and has springs of 1 eV/Å² and the improved tangent. FIRE moves it to 0.3 eV/Å or for 25 steps, and then, with its top image climbing and looser limits for the others, to 0.04 eV/Å or for 80 steps. A band that passes a resting place is split there. A top image that hasn't settled is then moved on its own, by BFGS. A hop is given up if its ends relax to other places, if over 0.12 eV/Å is left on its top image, or if an atom jumps over 2.2 Å between images. In a larger cell BFGS relaxes each form and saddle to 0.01 eV/Å or for 110 steps, with a saddle kept from moving along its band. Any band still running 120 minutes into the search is stopped, and so is any relaxation at 180 minutes.", "Fixed settings of DFT's correction of a hop: it takes up to 10 quasi-Newton steps, which start from the potential's force constants and move no atom over 0.2 Å. They end once the next is predicted to change the energy by under 0.02 eV, or 0.06 after the last that is allowed, and that change is added. A saddle whose first forces reach 0.15 eV/Å (rms) is also tested by a step off it, if any step is left."], "caution": "Some of these results are doubtful; see the notes after them.", "structure": {"cell": {"a": 8.515}, "sites": [["Ti", "4a", 0, 0, 0], ["Ti", "24d", 0, 0.25, 0.25], ["Nb", "4b", 0.5, 0.5, 0.5], ["N", "8c", 0.25, 0.25, 0.25], ["N", "24e", 0.2461, 0, 0]], "relaxed_in": "r²SCAN", "starting_structure": "an ordered model of a disordered alloy, made by putting other elements into a structure from the Materials Project or the Crystallography Open Database and relaxing it with the learned potential PET-OMat"}, "values": {"barrier_eV": 3.12, "path_crosses_the_crystal": "in all three directions", "hops_calculated_in_DFT": [{"between": "N2 and N1", "length_Å": 3.01, "direction": "along ⟨110⟩", "saddle_above_the_lowest_form_eV": 3.12}, {"between": "N2 and N2", "length_Å": 2.96, "direction": "along ⟨110⟩", "saddle_above_the_lowest_form_eV": 3.25}, {"between": "N2 and N2", "length_Å": 3.06, "direction": "along ⟨110⟩", "saddle_above_the_lowest_form_eV": 3.55}], "neighbours_of_the_moving_atom": {"at_the_limiting_saddle": "2 Ti at 1.82 Å and 1 Nb at 2.10 Å", "nearest_other_atom_there": "Ti at 2.33 Å", "nearest_Ti_there_had_they_not_moved": "1.54 Å", "nearest_Ti_when_it_is_on_its_lattice_site": "6 at 2.13 Å"}, "size_correction_in_the_barrier_eV": -0.12, "by_the_learned_potential_alone": {"barrier_eV": 3.35, "energies_along_the_limiting_hop_without_size_correction_eV": [0.0, 1.16, 3.1, 3.47, 2.89, 1.32, 0.4], "limiting_hop_bows_by_Å": 0.2}}, "ground_state": {"method": "r²SCAN", "program": "dft", "energy_above_hull_meV_per_atom": 27, "magnetic_order": "none"}, "notes_on_the_results": {"notes": ["As the potential relaxes it, without DFT, the vacancy is lowest at N2. It is 0.38 eV higher at N1.", "On the potential's vacancy and saddle, r²SCAN found forces of 0.20 eV/Å (rms). Relaxing them in r²SCAN moved atoms by up to 0.13 Å. That took 2 steps for the vacancy and 3 steps for the saddle.", "The potential's own barrier is rough, as any over 3 eV is, since a potential learns few cells that are so squeezed.", "In the supercell the potential has 3.47 eV for the saddle that limits its own easiest path, and on the same structures, with no atom moved, a second potential, PET-OMat, has 3.14 eV.", "The search follows a limited number of forms and hops, and can miss a lower path. Of 7 candidate hops, 3 were followed to a saddle."]}, "run_times": {"this_property": ["The learned potential PET-MAD, relaxations and nudged elastic bands for a vacancy's hops (63 atoms, at least 3 paths, minima and saddles relaxed again with 255 atoms): 2.5 min on 16 vCPUs (Intel Xeon).", "The learned potential PET-MAD, finite-difference Hessian to precondition DFT's steps, 4 runs (63 atoms): 35 to 72 s each on 4 vCPUs, summing to 3.8 min.", "r²SCAN single point, 27 runs (63 atoms, 5×5×5 k-mesh): 36 s to 2.7 min each on 16 vCPUs, summing to 44 min.", "Together these used 13 vCPU-hours."]}}